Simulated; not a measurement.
{"formula": "HoRh2", "space_group": "Fd-3m", "property": "relaxed structure and ground state", "method": {"name": "r²SCAN", "program": "our DFT code", "in_general": "The crystal is relaxed with density functional theory in our DFT code, a plane-wave PAW code, using r²SCAN, a meta-GGA functional, with spin. DFT starts from a learned potential's guess (PET-MAD or PET-OMat) where that lies near the starting structure, and from the starting structure too where the guess goes far. A few collinear magnetic orders are tried wherever a moment survives, and the relaxation keeps the starting symmetry unless such an order lowers it. All this is at 0 K, for perfectly ordered crystals, without zero-point energy, spin–orbit coupling, a Hubbard U or long-range dispersion forces.", "caveats": ["Holding 4f in the core leaves false steps in formation energy. Beyond La's own error against measurement, our sesquioxides in plain r²SCAN are bound too weakly by 0.4 eV for each Pr, 0.25 for Nd and 0.1 for Sm, and too strongly by up to 0.1 for Tb to Er and 0.2 for Tm.", "The steps are smaller in alloys. The energy above competing phases mostly cancels these steps. A frozen 4f shell overstates the lanthanides' contraction. In our r²SCAN tests against measured cells, insulators' volumes were typically 2% too large with Pr or Nd and 1 to 2% too small with Dy to Tm, against 0.5% too large with Y, La or Lu.", "Our PAW files hold the 4f electrons of Ho in the core, as those of a trivalent ion, so its 4f moments and levels are left out unless a method treats that shell by name."]}, "notes": ["Ho is calculated as trivalent, with its 4f electrons held in the core, so their moment and levels are left out. Its PAW file is pslibrary's, regenerated by Quantum ESPRESSO 7.5's atomic code with an added f projector that was set by agreement with VASP.", "Holding 4f in the core leaves false steps in formation energy. Beyond La's own error against measurement, our sesquioxides in plain r²SCAN are bound too weakly by 0.4 eV for each Pr, 0.25 for Nd and 0.1 for Sm, and too strongly by up to 0.1 for Tb to Er and 0.2 for Tm. Gd's and Lu's, with 4f in the valence, are 0.15 and 0.2 too weak on that scale. The steps are smaller in alloys. The energy above competing phases mostly cancels these steps. A frozen 4f shell overstates the lanthanides' contraction. In our r²SCAN tests against measured cells, insulators' volumes were typically 2% too large with Pr or Nd and 1 to 2% too small with Dy to Tm, against 0.5% too large with Y, La or Lu."], "structure": {"origin_choice": 2, "cell": {"a": 7.461}, "sites": [["Ho", "8a", 0.125, 0.125, 0.125], ["Rh", "16d", 0.5, 0.5, 0.5]], "relaxed_in": "r²SCAN", "starting_structure": "a measured one from the Crystallography Open Database", "before_relaxation": {"space_group": "Fd-3m", "origin_choice": 2, "cell": {"a": 7.425}, "sites": [["Ho", "8a", 0.125, 0.125, 0.125], ["Rh", "16d", 0.5, 0.5, 0.5]]}}, "values": {"volume_Å3_per_atom": 17.3, "density_g_per_cm3": 11.86, "band_gap_eV": 0.0, "magnetic_order_without_4f_moments": "none"}, "measured": ["Measured at an unlisted temperature: a = 7.425 Å (Loebich and Raub, Journal of the Less-Common Metals 46, 1, 1976; COD 1522391). The relaxed volume is 1.5% larger."], "notes_on_the_results": {"notes": ["Relaxed HoRh₂: space group Fd-3m, 6 atoms in the primitive cell, 17.30 Å³ per atom, 11.86 g/cm³", "Neighbours: Ho has 12 Rh at 3.09 Å and 4 Ho at 3.23 Å. Rh has 6 Rh at 2.64 Å and 6 Ho at 3.09 Å [icosahedron].", "Formation energy: −0.823 eV per atom, from hcp Ho (space group P6_3/mmc; taken without spin, though weak 5d moments would lower it by about 20 meV per atom) and fcc Rh (space group Fm-3m).", "Magnetism: no moments. No lower state came from starting with parallel spins. Ho's 4f moment is left out, since its 4f electrons are held in the core.", "Band gap (r²SCAN): none, so it is a metal. The density of states at the Fermi level, averaged over about 0.1 eV, is 0.48 per eV per atom."]}, "run_times": {"this_calculation": ["Our DFT code, r²SCAN single point, 5 runs (6 atoms): from 3 s (7×7×7 k-mesh, light settings) to 7 s (5×5×5 k-mesh, spin-polarised) on 4 vCPUs (AMD EPYC), summing to 23 s.", "Our DFT code, r²SCAN relaxation (6 atoms, 7×7×7 k-mesh, 4 steps): 8 s on 4 vCPUs (AMD EPYC).", "Our DFT code, r²SCAN single point with band energies (6 atoms, 432 k-points, bands at 83 k-points): 6 s on 4 vCPUs (AMD EPYC).", "Together these used 2.5 vCPU-minutes."]}}